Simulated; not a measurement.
{"formula": "C30H34", "space_group": "P-1", "property": "effective masses", "method": {"name": "r²SCAN+rVV10 without spin–orbit coupling or phonons, as the bare bands' conductivity masses, averaged over each edge's carriers at 300 K", "program": "The DFT code and BoltzTraP2 26.3.1"}, "notes": ["A carrier's mass is the harmonic mean over directions.", "The distance to the next band is the least at one k-point, among the states within 0.1 eV of the edge.", "Values are capped at 50 mₑ. A heavier mass is only rough, and the interpolation's noise can make it far too light.", "Coordinates of k are in the reciprocal axes of the conventional cell."], "caution": "Some of these results are doubtful; see the notes after them.", "values": {"electron_mass_mₑ": 2.7, "electron_masses_by_direction_mₑ": {"at 10° from [1−10]": 1.4, "at 31° from a": 2.5, "normal to the ab plane": "over 50"}, "electron_density_of_states_mass_mₑ": 3.3, "effective_density_of_conduction_states_at_300_K_per_cm3": 1.5e+20, "conduction_bottom_at": "zone-boundary point k = (0.5, 0.5, 0.5)", "distance_to_the_next_conduction_band_eV": 2.18, "hole_mass_mₑ": 3.2, "hole_masses_by_direction_mₑ": {"along a": 1.1, "at 8° from [1−1−1]": "over 50", "at 12° from [01−1]": "over 50"}, "hole_density_of_states_mass_mₑ": 6.1, "effective_density_of_valence_states_at_300_K_per_cm3": 3.8e+20, "valence_top_at": "zone-boundary point k = (0.5, 0.5, 0.5)", "distance_to_the_next_valence_band_eV": 0.45}, "structure": {"cell": {"a": 4.638, "b": 10.174, "c": 11.679, "alpha": 84.05, "beta": 80.97, "gamma": 86.05}, "sites": [["C", "2i", 0.0194, 0.2803, 0.2042], ["C", "2i", 0.0326, 0.0305, 0.733], ["C", "2i", 0.0757, 0.5396, 0.6553], ["C", "2i", 0.1243, 0.8132, 0.8561], ["C", "2i", 0.1233, 0.1638, 0.5376], ["C", "2i", 0.1545, 0.9467, 0.8282], ["C", "2i", 0.1965, 0.6561, 0.7008], ["C", "2i", 0.2603, 0.0712, 0.6275], ["C", "2i", 0.278, 0.7712, 0.9551], ["C", "2i", 0.3142, 0.6532, 0.0208], ["C", "2i", 0.3289, 0.9942, 0.9084], ["C", "2i", 0.4032, 0.8845, 0.9839], ["C", "2i", 0.3899, 0.243, 0.8606], ["C", "2i", 0.43, 0.1176, 0.9246], ["C", "2i", 0.4835, 0.6479, 0.1129], ["H", "2i", 0.0182, 0.462, 0.7257], ["H", "2i", 0.0534, 0.8831, 0.492], ["H", "2i", 0.0781, 0.8797, 0.233], ["H", "2i", 0.0291, 0.2545, 0.5747], ["H", "2i", 0.1217, 0.4302, 0.3832], ["H", "2i", 0.1365, 0.0219, 0.2966], ["H", "2i", 0.1117, 0.3589, 0.1402], ["H", "2i", 0.204, 0.2306, 0.2423], ["H", "2i", 0.2349, 0.4962, 0.5884], ["H", "2i", 0.218, 0.564, 1.0042], ["H", "2i", 0.2583, 0.7322, 0.6293], ["H", "2i", 0.2819, 0.1923, 0.461], ["H", "2i", 0.2598, 0.2531, 0.7906], ["H", "2i", 0.3596, 0.9819, 0.5891], ["H", "2i", 0.3979, 0.6242, 0.736], ["H", "2i", 0.4387, 0.1185, 0.6556], ["H", "2i", 0.5144, 0.5539, 0.1636]], "relaxed_in": "r²SCAN+rVV10", "starting_structure": "a measured one from the Crystallography Open Database"}, "ground_state": {"method": "r²SCAN+rVV10", "program": "dft", "energy_above_hull_meV_per_atom": 104, "magnetic_order": "none"}, "notes_on_the_results": {"notes": ["Electrons, whose edge lies at the zone-boundary point k = (0.5, 0.5, 0.5): 1.42 mₑ at 10° from [1−10], 2.50 at 31° from a and 1700 normal to the ab plane, with a harmonic mean of 2.72. Their density-of-states mass, with all bands and valleys, is 3.33 mₑ. At the edge's own wavevector, the next band lies 2.40 eV higher. Among the states within 0.1 eV of the edge, that vertical distance falls to about 2.18 eV.", "Holes, whose edge lies at the zone-boundary point k = (0.5, 0.5, 0.5): 1.06 mₑ along a, 840 at 8° from [1−1−1] and 6200 at 12° from [01−1], with a harmonic mean of 3.17. Their density-of-states mass, with all bands and valleys, is 6.09 mₑ. At the edge's own wavevector, the next band lies 0.48 eV lower. Among the states within 0.1 eV of the edge, that vertical distance falls to about 0.45 eV.", "The remaining notes are on the crystal's structure and ground state.", "Its volume ends 9% smaller than in the measured structure from which it began. The calculation leaves out thermal and zero-point expansion.", "In our tests on crystals of molecules, so narrow a gap in r²SCAN+rVV10 was typically 25 to 40% narrower than HSE06's, which may itself be too narrow."], "on_the_method": {"known_error": "We have no test on crystals of molecules or on bands as narrow as its holes', whose masses depend strongly on the functional, and whose real carriers often hop as small polarons."}}, "run_times": {"this_property": ["r²SCAN+rVV10 single point with band energies, 5 runs (64 atoms, 48 k-points): from 21 s (bands at 55 k-points) to 85 s (bands at 320 k-points) on 16 vCPUs, summing to 4.5 min.", "BoltzTraP2, band interpolation and Boltzmann transport (64 atoms, 3 bands, 561 irreducible k-points): 3 s on 4 vCPUs (AMD EPYC).", "Together these used 73 vCPU-minutes."]}}